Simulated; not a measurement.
{"film": "amorphous In–Zn oxide (In:Zn = 1:3)", "defect": "an added water molecule", "series": "Water molecules in amorphous In–Zn oxide (In:Zn = 1:3), from site to site", "method": "Plane-wave PAW DFT in our DFT code, at the one k-point (¼, ¼, ¼) and at the film's own fixed lattice. r²SCAN found the structures, with the middle of a smooth cutoff at 330 eV in the searches and then at 540 eV. HSE06, DD-PBE0 and HISS are single points at those structures, at 510 eV. DD-PBE0 has 1/ε∞ = 0.252 of exact exchange, by the film's calculated ε∞, and HISS is a double range-separated hybrid. An even number of electrons was relaxed without spin, and then tested for a lower magnetic state in r²SCAN, but not in the hybrids. \"HSE06, relaxed\" is no single point, but has each structure converged again in HSE06. At each charge DFT relaxed starting structures about the site. Where a first round of those gave a form of the wanted sort, with an even number of electrons, a learned potential proposed more. The lowest form of that sort was taken, which needn't be the lowest in the cell. Where hops were searched, it then settled, step by step, into any lower minimum that it reaches with its charge kept, either over less than 0.2 eV or, if that minimum is no hop away, by a way no higher than its lowest hop. The film wasn't annealed about it. Only the neutral molecule was searched, whole or split into two hydroxyls. For those, each H in turn was also tried on every O within 6 Å of the chosen one, so they needn't be neighbours. The first starts lay within about 3.5 Å of the chosen O, and were followed wherever they relaxed to. No dispersion correction was added, which would lower a molecule's energy in the film. Its turning and rattling are treated as harmonic vibrations, which is crude in a wide void. A formation energy counts from the free molecule at rest. The edges are from a 2×2×2 mesh through Γ. Electrons that spread over more than a quarter of the atoms are the band's, and give no value. Atoms' charges and spins, lengths and harmonic wavenumbers are r²SCAN's, the last with all but the defect's own atoms held. A free energy adds the ideal gases, those atoms' modes and an O₂'s spin states, less the chosen O's three modes for each O of the film that those atoms include or replace, and no other change in the film's vibrations or edges. To see whether the glass itself had relaxed, each of r²SCAN's forms was undone and relaxed, which can miss a gain. A form one hop away wasn't, and may include one. It's the end of a hop that was recorded, and others may end lower. In, Ga and Zn count as bonded to O, F or N within 2.65, 2.35 and 2.5 Å, and to Cl within 0.35 more. Two anions are bonded within 2.1 Å, or 2.3 with Cl. A metal's count of O leaves out an added O₂. Its bond to O is broken or made if it passes that length by 0.15 Å on both sides. Coordinates are in Å from the middle of the defect's anions, or from the O that has most of a lone hole, as are a form's distances to the chosen site and to other forms. The film's change leaves out any atom that is added or taken out, with its bonds.", "film's_making": "The film is modelled by 7 cubic, periodic and stoichiometric cells of 153 atoms, with no surface and no hydrogen of their own. A learned potential cooled each from a melt, at 30 K/ps from 1,900 to 700 K, at no pressure. Most compositions were cooled more slowly, but those like this one then tend to crystallise. 3 more of this film's cells were dropped for beginning to crystallise. r²SCAN relaxed the cells to zero pressure, though a cube keeps a shear stress of about 1 GPa, and aged them: it put a vacancy (neutral, and +2) or a proton at each O, or a hydride beside each metal atom, relaxed, undid that and relaxed again, and kept any form that was over 0.04 eV lower with no O–O or metal–metal bond. A wider search can still find lower ones. A sputtered or ALD film isn't made so, and its structure may differ.", "known_errors": "At 30 sites of ten such defects in three compositions, r²SCAN's search was repeated with up to twice the starts and other random shakes. Of their 55 forms, 51 kept their energy within 0.05 eV. The other four differed by 0.3 to 0.5 eV (20 to 35% of r²SCAN's mean gap), two each way, so a search can miss a lower form. In cells four times as large, relaxed again in r²SCAN at the lower cutoff and with no new search, 55 formation energies moved by 0.13 eV, and 39 levels by 0.12 (root mean squares; both about 9% of that gap). Those of charged added O, of two holes and of two trapped electrons moved by up to 0.5. At the same structures, 16 r²SCAN levels differed in VASP by 0.04 eV, and 47 formation energies by 0.08 (root mean squares; 3 and 6% of that gap).", "lab_check": "No energy or level of this defect in an amorphous film was compared with a measurement, so those and their trends with composition are unchecked. In crystals, the enthalpies of making Zn(OH)₂, GaOOH and In(OH)₃ from their metals' oxides and water vapour were compared with measured ones, at 298 K and with r²SCAN's harmonic modes. HSE06's were 20% off (0.14 eV for each H₂O; a root mean square), within our bar of 0.2 eV, DD-PBE0's 19%, HISS's 18% and r²SCAN's 6%. HSE06's changes between metals were off by 97% of the measured changes (0.2 eV), which misses our bar of 50%, mostly as it binds GaOOH's water too weakly. The other hybrids' were about as far off, and r²SCAN's by 25%.", "cell": {"atoms": "In18 Zn54 O81", "side_Å": 12.42, "film's_density_g/cm³": 6.03}, "site": "cell 7, site 84, an O that was chosen beside its cell's widest void", "cell's_gap_eV": {"r²SCAN": 0.84, "HSE06": 1.93, "DD-PBE0": 2.64, "HISS": 2.81, "HSE06, relaxed": 1.99}, "charges": [{"charge": "0", "starting_structures": "165", "it_is": "two hydroxyls", "its_anions": [{"atom": "O", "its_metals_(and_how_many_O_each_has)": "Zn at 2.05 Å (4 O), Zn at 2.10 Å (4 O), In at 2.15 Å (5 O)", "Bader_charge_e": -1.3}, {"atom": "O", "its_metals_(and_how_many_O_each_has)": "Zn at 2.04 Å (4 O), Zn at 2.08 Å (5 O), Zn at 2.10 Å (5 O)", "Bader_charge_e": -1.27}], "hydrogen": [{"nearest_O_Å": 0.976, "next_O_Å": 1.89, "between_those_O_Å": 2.78, "nearest_O's_metals": "Zn at 2.04 Å (4 O), Zn at 2.08 Å (5 O), Zn at 2.10 Å (5 O)", "other_H_Å": 3.981, "Bader_charge_e": 0.59}, {"nearest_O_Å": 0.987, "next_O_Å": 1.84, "between_those_O_Å": 2.78, "nearest_O's_metals": "Zn at 2.05 Å (4 O), Zn at 2.10 Å (4 O), In at 2.15 Å (5 O)", "other_H_Å": 3.981, "Bader_charge_e": 0.62}], "from_the_chosen_site_Å": 2.19, "film's_change": {"furthest_move": "Zn by 1.08 Å", "move_over_0.5_Å": "3 Zn, 1 In and 2 O", "bonds_broken": "1 In–O and 4 Zn–O", "bonds_made": "2 In–O and 3 Zn–O"}, "atoms_within_3.5_Å_xyz": "Zn -1.41 -0.10 -0.22; H 0.83 0.04 1.31; O 1.50 -0.55 -0.35; O -0.61 1.67 0.05; Zn 1.24 1.36 -0.84; O -1.10 -1.75 0.65; O -0.94 -0.48 -2.18; O 0.94 0.48 2.18; Zn 0.71 -2.27 0.43; H -0.17 0.02 -2.54; Zn 0.41 2.45 1.65; Zn 1.71 -1.60 -1.99; O 1.05 1.38 -2.77; O 2.41 2.14 0.64; Zn -1.17 -2.56 -1.95; O -3.27 -0.08 -1.02; O 0.58 -3.13 -1.38; Zn -2.30 1.31 2.26", "its_own_atoms'_wavenumbers_cm⁻¹": [3505, 3289, 1030, 998, 832, 750, 439, 433, 392, 334, 299, 277], "formation_energy_eV": {"r²SCAN": -0.84, "HSE06": -0.59, "DD-PBE0": -0.62, "HISS": -0.82, "HSE06, relaxed": -0.59}, "to_add_for_a_free_energy_eV": {"against": "0.01 bar of H₂O"}, "lowest_form_of_the_other_sort": {"it_is": "a whole molecule", "its_anions": [{"atom": "O", "its_metals_(and_how_many_O_each_has)": "Zn at 2.19 Å (5 O), Zn at 2.50 Å (5 O)", "Bader_charge_e": -1.27}], "hydrogen": [{"nearest_O_Å": 0.98, "next_O_Å": 1.96, "between_those_O_Å": 2.79, "nearest_O's_metals": "Zn at 2.19 Å (5 O), Zn at 2.50 Å (5 O)", "other_H_Å": 1.524, "Bader_charge_e": 0.6}, {"nearest_O_Å": 1.016, "next_O_Å": 1.56, "between_those_O_Å": 2.57, "nearest_O's_metals": "Zn at 2.19 Å (5 O), Zn at 2.50 Å (5 O)", "other_H_Å": 1.524, "Bader_charge_e": 0.63}], "from_the_chosen_site_Å": 2.95, "film's_change": {"furthest_move": "O by 0.29 Å"}, "atoms_within_3.5_Å_xyz": "O 0.00 0.00 0.00; H -0.81 -0.55 0.06; H 0.30 -0.24 -0.94; Zn -0.33 2.12 -0.43; Zn 2.45 0.39 0.27; O 0.66 -0.83 -2.34; O 1.72 1.84 -0.90; O -1.48 1.32 -1.94; O -1.84 -1.86 -0.97; O 1.96 -0.83 1.83; Zn 0.22 -1.37 2.56; O -1.75 2.10 1.01; Zn -0.17 -2.57 -1.52; Zn -3.10 1.00 0.38; Zn -2.46 -0.49 -2.11; O -0.66 -2.91 1.57; Zn -0.33 0.51 -3.37; O -0.89 0.01 3.32", "its_own_atoms'_wavenumbers_cm⁻¹": [3464, 2744, 1671, 1044, 760, 604, 298, 276, 215], "formation_energy_eV": {"r²SCAN": -0.46, "HSE06": -0.13, "DD-PBE0": -0.16, "HISS": -0.28, "HSE06, relaxed": -0.14}, "to_add_for_a_free_energy_eV": {"against": "0.01 bar of H₂O", "100 °C": 0.83}}}], "two_hydroxyls_over_the_whole_molecule_eV": {"r²SCAN": -0.38, "HSE06": -0.46, "DD-PBE0": -0.46, "HISS": -0.54, "HSE06, relaxed": -0.45}, "note_on_the_runs": "A run of rough relaxations has up to four, with the time of all and the steps of the longest.", "run_times": ["rough r²SCAN relaxations of a search, in our DFT code, 44 runs (153 to 156 atoms): 102 to 2,436 s each on 4 vCPUs (AMD EPYC, Intel Xeon).", "relaxations with a learned potential, and not DFT (156 atoms): 7 s on one shared H100.", "r²SCAN relaxation and single point, in our DFT code, 3 runs (153 to 156 atoms): 311 to 486 s each on 8 vCPUs (Intel Xeon).", "single points in HSE06, DD-PBE0, HISS, with the search for lower states, in our DFT code, 2 runs (156 atoms): 40 to 53 s each on one H100.", "HSE06 relaxation and single point, in our DFT code, 2 runs (156 atoms): 26 to 28 s each on one H100.", "r²SCAN force constants by finite differences, in our DFT code, 3 runs (153 to 156 atoms): 386 to 1,658 s each on 8 vCPUs (AMD EPYC, Intel Xeon).", "the molecule H₂O in each method, with its modes, in our DFT code (3 atoms): 567 s on 8 vCPUs (Intel Xeon).", "rough r²SCAN relaxations of a search, in our DFT code (153 atoms): 7 s on one H200.", "r²SCAN relaxation and single point, in our DFT code (153 atoms): 12 s on one H200.", "single points in HSE06, DD-PBE0, HISS, with the search for lower states, in our DFT code (153 atoms): 45 s on one H200.", "HSE06 relaxation and single point, in our DFT code (153 atoms): 32 s on one H200.", "single points in r²SCAN, HSE06, DD-PBE0, HISS, with the search for lower states, in our DFT code (153 atoms): 113 s on one H200.", "single points in HSE06, with the search for lower states, in our DFT code (153 atoms): 38 s on one H200."]}